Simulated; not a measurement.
{"formula": "AlPS4", "space_group": "P-1", "property": "refractive index and optical absorption", "method": {"name": "r²SCAN+rVV10 by independent particles, moved to HSE06's gap, without excitons, local fields, phonons or spin–orbit coupling", "program": "dft", "known_error": "In our tests on 54 crystals with direct gaps over 1.2 eV, it missed the refractive index measured below the gap by 3% on average, while Abbe numbers were about a quarter too high, and absorption near the edge was often only half the measured."}, "notes": ["Local fields would lower the index and the absorption most for light polarised perpendicular to its chains.", "The onsets share the error of HSE06's gap. In our tests on 150 semiconductors to which it gave 1 to 4 eV, HSE06 missed the measured gap by 0.3 eV on average, and was up to about 1 eV too narrow in ionic ones.", "Coordinates of k are in the reciprocal axes of the conventional cell.", "The remaining notes are on the crystal's structure and ground state.", "The gap in r²SCAN+rVV10 is typically 20 to 30% too narrow, by our tests."], "structure": {"cell": {"a": 5.786, "b": 6.731, "c": 6.877, "alpha": 96.08, "beta": 98.06, "gamma": 90.71}, "sites": [["Al", "2i", 0.227, 0.3702, 0.368], ["P", "2i", 0.2892, 0.7164, 0.7197], ["S", "2i", 0.0587, 0.7324, 0.9129], ["S", "2i", 0.0731, 0.7235, 0.4489], ["S", "2i", 0.4413, 0.0878, 0.2562], ["S", "2i", 0.4548, 0.4409, 0.7176]], "relaxed_in": "r²SCAN+rVV10", "starting_structure": "a calculated one from the Alexandria database"}, "values": {"refractive_index_at_long_wavelengths": 2.28, "electronic_permittivity": 5.22, "refractive_index_at_589_nm": 2.38, "refractive_index_at_589_nm_by_polarisation": {"at 43° from c": 2.21, "at 47° from b": 2.35, "at 5° from a": 2.56}, "birefringence_at_long_wavelengths": 0.299, "birefringence_at_589_nm": 0.349, "abbe_number": 19, "onset_of_direct_absorption_at_1_per_μm_eV": 3.59, "onset_above_band_gap_eV": 0.17, "onset_of_direct_absorption_at_10_per_μm_eV": 4.04, "direct_absorption_at_589_nm_per_μm": 0, "efficiency_of_an_ideal_solar_cell_0.5_μm_thick_by_direct_absorption_percent": 0.9}, "ground_state": {"method": "r²SCAN+rVV10", "program": "dft", "energy_above_hull_meV_per_atom": 53, "magnetic_order": "none"}, "notes_on_the_results": {"notes": ["Every transition is moved up by 0.70 eV, which makes the least direct gap 3.52 eV, as in HSE06. The band gap in HSE06 is 3.42 eV, and without phonons nothing is absorbed between the two.", "The transition across r²SCAN+rVV10's least direct gap, at a point near k = (0.42, 0.1, 0.01), is weak: its Kane energy 2|p|²/m is 0.08 eV, as a mean over polarisations. The first transition at that point whose mean Kane energy is 1 eV or more lies 1.36 eV higher.", "Some polarisation reaches 1 per μm at 3.56 eV, and at 3.78 eV all of them do, a spread of 0.23 eV. The first polarisation lies at 20° from a and the last at 37° from c, 84° apart.", "Up to 11 eV, the mean ε₂, smoothed by 0.1 eV, has a peak of 11 at 9.4 eV.", "The remaining notes are on the crystal's structure and ground state.", "The crystal lies 53 meV per atom above another structure of this formula, one built by analogy with a form of GaPS₄, in space group P2_1/c.", "Another structure of this formula, a measured one (COD 1528186) in space group P222, lies 30 meV per atom below the crystal."]}, "run_times": {"this_property": ["HSE06 single point with band energies (12 atoms, 36 k-points, bands at 9 k-points): 12 s on 16 vCPUs (AMD EPYC).", "r²SCAN+rVV10 single point with independent-particle optics (12 atoms, 60 k-points, 82 bands, k·p interpolation between the k-points): 48 s on 4 vCPUs (Intel Xeon).", "r²SCAN+rVV10 single point with independent-particle optics (12 atoms, 60 k-points, 1 k-point for the optics, 24 empty bands): 26 s on 4 vCPUs (AMD EPYC).", "Together these used 8.1 vCPU-minutes."]}}